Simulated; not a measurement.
{"formula": "MoO2F", "space_group": "Cm", "property": "band gap", "method": {"name": "HSE06, without phonons or spin–orbit coupling", "program": "dft", "known_error": "In our tests HSE06 left no gap in two magnets that are measured to have one of about 1 eV or more."}, "notes": ["The calculation keeps the crystal's symmetry, so it could miss a gap that needs orbitals or charges to order, or atoms to pair.", "Spin–orbit coupling, which is left out, can open a gap in a partly filled 4d or 5d shell.", "An atomic sphere holds only a third to three quarters of a 4d or 5d ion's spin.", "The remaining notes are on the crystal's structure and ground state.", "r²SCAN+U can choose the wrong magnetic order, or give one to a crystal that really has none.", "With a U, an order of the d orbitals can distort a crystal far more than it really does."], "caution": "The crystal's structure or ground state is in some doubt; see the notes after the results.", "values": {"band_gap_eV": 0.0, "sizes_of_the_largest_moments_within_atomic_spheres_μB": {"Mo": 0.55}}, "structure": {"cell": {"a": 7.854, "b": 7.507, "c": 5.557, "beta": 134.85}, "sites": [["Mo", "2a", 0, 0, 0], ["Mo", "2a", 0.4994, 0, 0.9425], ["O", "2a", 0.2462, 0, 0.4909], ["O", "2a", 0.7399, 0, 0.9691], ["O", "4b", 0.4997, 0.25, 0.9775], ["F", "2a", 0.2679, 0, 0.0083], ["F", "2a", 0.7511, 0, 0.4737]], "relaxed_in": "r²SCAN+U (U = 2.7 eV on Mo)", "starting_structure": "a calculated one from the Alexandria database"}, "ground_state": {"method": "r²SCAN+U", "program": "dft", "energy_above_hull_meV_per_atom": 3, "band_gap_eV": 0.0, "magnetic_order": "antiferromagnetic"}, "notes_on_the_results": {"notes": ["The remaining notes are on the crystal's structure and ground state.", "The crystal's relaxation began in space group Ima2 with 8 atoms in the primitive cell, and didn't keep that symmetry.", "Against the structure on which the magnetic orders were first compared, the lowest one's relaxation shifts atoms by up to 0.11 Å.", "The crystal comes out as a metal with its U, which suits insulators: a U favours moments, and an order of charges or orbitals that would open a gap can be missed."]}, "run_times": {"this_property": ["HSE06 single point with band energies, 2 runs (16 atoms, 75 k-points, bands at 3 k-points, spin-polarised): 6.5 to 7.6 min each on 16 vCPUs (AMD EPYC).", "PBEsol+U single point, 7 runs (16 atoms, 16 k-points, spin-polarised): 8 to 38 s each on 4 vCPUs (AMD EPYC), summing to 1.9 min.", "PBEsol+U search for the lowest filling of the orbitals (16 atoms, 16 k-points, spin-polarised, light settings): 73 s on 4 vCPUs (AMD EPYC).", "Together these used 4.0 vCPU-hours."]}}